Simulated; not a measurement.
{"formula": "Ca3B2S6", "space_group": "C2/c", "property": "band gap under pressure", "method": {"name": "r²SCAN, from cells of slightly less and more volume with the shape and atoms relaxed, at 0 K", "program": "dft", "known_error": "In our tests of r²SCAN on nine mostly stiff crystals without moments, the gap's dE/d ln V was on average 1.0 eV from the measured one and its dE/dP 7 meV per GPa, though a soft crystal's error per GPa can be many times that."}, "notes": ["The remaining notes are on the crystal's structure and ground state.", "The gap in r²SCAN is typically 20 to 30% too narrow, by our tests."], "values": {"gap_slope_with_pressure_meV_per_GPa": -33.8, "gap_slope_with_log_volume_eV": 1.51, "least_direct_gap_slope_with_log_volume_eV": 1.64, "hydrostatic_bulk_modulus_GPa": 44.6}, "structure": {"cell": {"a": 9.696, "b": 6.46, "c": 14.965, "beta": 103.73}, "sites": [["Ca", "4e", 0, 0.0265, 0.25], ["Ca", "8f", 0.1627, 0.479, 0.5869], ["B", "8f", 0.1392, 0.3862, 0.8655], ["S", "8f", 0.0703, 0.1878, 0.9305], ["S", "8f", 0.1102, 0.346, 0.3941], ["S", "8f", 0.226, 0.2904, 0.7793]], "relaxed_in": "r²SCAN", "starting_structure": "a guess, made by putting other elements into another crystal's structure, and relaxing or resizing it with learned potentials"}, "ground_state": {"method": "r²SCAN", "program": "dft", "energy_above_hull_meV_per_atom": 35, "band_gap_eV": 2.55, "magnetic_order": "none"}, "notes_on_the_results": {"notes": ["With 2% less and more volume (steps of 0.02 in ln V), and the shape and atoms relaxed, the pressure changes by +0.93 and −0.85 GPa, which is a bulk modulus of 44.6 GPa. Each 1% of volume changes a by 0.36%, b by 0.25% and c by 0.38%, and the angles too.", "The r²SCAN gap changes by −31 meV when squeezed and by +30 meV when stretched, so dE/d ln V is 1.51 eV and dE/dP is −33.8 meV per GPa.", "The least direct gap changes by −33 meV when squeezed and by +33 meV when stretched, so its dE/d ln V is 1.64 eV and its dE/dP is −36.7 meV per GPa."]}, "run_times": {"this_property": ["r²SCAN relaxation in a fixed cell, 7 runs (22 atoms, 100 k-points): from 14 s (1 step) to 26 s (5 steps) on 16 vCPUs (AMD EPYC), summing to 2.6 min.", "r²SCAN single point with band energies, 3 runs (22 atoms, 24 k-points, bands at 43 k-points): 11 to 13 s each on 16 vCPUs (AMD EPYC), summing to 35 s.", "Together these used 51 vCPU-minutes."]}}